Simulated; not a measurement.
{"formula": "HfFeRuSi", "space_group": "F-43m", "property": "Bader charges", "method": {"name": "r²SCAN, with Bader's analysis of the density", "program": "our DFT code", "known_error": "In our tests on over 100 crystals, our DFT code's and VASP's mean charges of an element differed by 0.01 e in the median, and by about 0.3 e at most, in perchlorates, where our DFT code's match a calculation with all the electrons."}, "notes": ["A Bader charge is not an oxidation state: in a salt it's usually smaller, and in an alloy it also counts how the atoms share the space.", "Our own script averages the atoms' charges, and gives any maximum of the density on a bond between two like atoms of a non-metal or metalloid to those atoms.", "The values leave out spin–orbit coupling.", "The remaining notes are on the crystal's structure and ground state.", "r²SCAN puts the magnetic metals Cr, Fe and Co too low in energy beside many of their compounds, so one that has been made can seem unstable, most of all where that element is among its competing phases.", "In an intermetallic compound, boride, carbide or silicide of a transition metal, the gap in r²SCAN can be too wide as well as too narrow."], "values": {"mean_charges_e": {"Hf": 1.54, "Fe": -0.34, "Ru": -1.15, "Si": -0.05}, "mean_basin_volumes_Å3": {"Hf": 11.6, "Fe": 12.4, "Ru": 17.2, "Si": 13.4}}, "structure": {"cell": {"a": 6.019}, "sites": [["Hf", "4a", 0, 0, 0], ["Fe", "4c", 0.25, 0.25, 0.25], ["Ru", "4d", 0.75, 0.75, 0.75], ["Si", "4b", 0.5, 0.5, 0.5]], "relaxed_in": "r²SCAN", "starting_structure": "a calculated one from the Open Quantum Materials Database"}, "ground_state": {"method": "r²SCAN", "program": "our DFT code", "energy_above_hull_meV_per_atom": 198, "magnetic_order": "none"}, "run_times": {"this_property": ["Our DFT code, r²SCAN single point with Bader charges (4 atoms, 9×9×9 k-mesh): 8 s on 4 vCPUs (AMD EPYC)."]}}